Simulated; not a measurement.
{"material": "amorphous Ge₂₅Se₇₅", "family": "infrared chalcogenide glasses", "design": {"base": "Se", "second": "Ge", "second_percent": 25, "third": null, "third_percent": 0, "fourth": null, "fourth_percent": 0}, "nominal_atomic_percent": {"Ge": 25.0, "Se": 75.0}, "method": "One cell of this glass, which learned potentials quenched from the melt and DFT then relaxed. One cell's values scatter about the glass's. The melts were cooled under a load, which was chosen to bring six trial glasses near their measured densities. So fast a quench leaves more disorder than a real glass has, and the composition may really crystallise or unmix. VASP then calculated the cells in r²SCAN+rVV10 at one k-point, without spin. A cell counts as relaxed if no force is over 0.15 eV/Å. A learned potential proposes how the ions follow a strain or a field, and directions in which it slides are pinned. That can leave one cell's modulus a fifth too high. The moduli are Voigt's averages, an upper bound. Neighbours are counted within 0.4 Å of the sum of their covalent radii but not across four-membered rings, and their means are over the atoms. The mean bond length averages each kind of bond's median. The formation energy is from the elements' crystals and molecules, whose runs had their own cutoff and k-meshes, with no correction. The electrons' responses are plain r²SCAN's. The spectrum is of independent electrons on a finer mesh, with the empty bands raised by HSE06's shift. Tauc's line is fitted where α is 100,000 to 400,000 per cm. The index is at 1550 nm, from that spectrum alone. The index leaves out the defects' absorption, below the Tauc gap or under 0.25 eV in r²SCAN. A nearly gapless cell's index can be a fifth from the others'.", "check_against_measurements": {"summary": "Against measurements on chalcogenide films and glasses, this method's mean error, and its root-mean-square error in a change, were: density 3% low and 4% (32 cases, and 1 with no value); Young's modulus 14% low and 20% (32 cases); index 7% high and 11% (18 cases); dielectric constant κ 4% high and 24% (8 cases, and 2 with no value); Tauc gap 22% low and 29% (27 cases). Over amorphous materials of all sorts, they were 1% high and 2% for 50 bond lengths, and 1% high and 13% for 53 coordination numbers. Between like materials the Tauc gap did no better than predicting no change. There were too few cases to judge dielectric constant κ. No formation energy or thermal conductivity was compared.", "properties": {"density": {"bar": "met", "least_change_taken_as_resolved": "10%"}, "Young's modulus": {"bar": "missed, with an error in a change of 20%, against a bar of 13% and 44% for predicting no change", "least_change_taken_as_resolved": "22%"}, "refractive index": {"bar": "missed, with an error in a change of 11%, against a bar of 3.5% and 22% for predicting no change", "least_change_taken_as_resolved": "13%"}, "mean bond length": {"bar": "missed, with an error in a change of 2.7% among films, against a bar of 2% and 22% for predicting no change", "least_change_taken_as_resolved": "4%"}, "mean coordination number": {"bar": "missed, with an error in a change of 13% (15% among films), against a bar of 10% and 69% for predicting no change", "least_change_taken_as_resolved": "17%"}}, "failed": {"Tauc gap, between like materials": "an error in a change of 29%, against a bar of 9% and 24% for predicting no change"}}, "atoms_in_the_cell": {"Ge": 25, "Se": 75}, "density_g_per_cm3": 4.272, "youngs_modulus_gpa": 14.435, "mean_coordination": 2.5, "mean_bond_length_angstrom": 2.375, "formation_energy_ev_per_atom": -0.138, "static_dielectric_constant": 8.499, "refractive_index": 2.528, "tauc_gap_ev": 1.675, "bulk_modulus_gpa": 12.21, "shear_modulus_gpa": 5.539, "electronic_dielectric_constant": 6.338, "hse06_gap_between_levels_at_gamma_ev": 1.208, "failures": [], "structure_from_the_learned_potential": {"cubic_cell_side_angstrom": 14.437, "positions_angstrom": {"Ge": [[9.352, 6.783, 3.722], [13.614, 4.643, 6.314], [0.348, 13.459, 6.676], [4.927, 14.2, 5.986], [10.778, 13.873, 1.278], [7.657, 13.094, 13.973], [11.69, 2.763, 0.169], [5.208, 2.7, 8.312], [1.599, 5.481, 8.645], [2.195, 3.203, 13.764], [11.841, 1.373, 6.837], [7.433, 9.442, 5.153], [4.487, 10.766, 8.003], [13.552, 5.126, 13.819], [7.264, 14.218, 2.949], [1.668, 6.716, 5.131], [8.985, 2.372, 8.536], [5.122, 1.245, 0.197], [10.895, 9.273, 4.353], [11.038, 10.175, 11.072], [1.492, 0.019, 0.617], [13.11, 12.824, 10.008], [10.425, 7.277, 12.916], [4.398, 9.803, 11.409], [13.839, 11.842, 0.796]], "Se": [[2.846, 10.127, 9.651], [6.853, 12.316, 1.619], [7.532, 5.048, 6.406], [5.021, 2.173, 6.009], [7.126, 7.603, 3.689], [6.185, 8.3, 10.823], [9.951, 13.4, 13.563], [5.402, 10.645, 4.785], [9.311, 4.628, 7.877], [2.098, 7.059, 1.882], [10.996, 8.291, 9.611], [12.492, 2.931, 5.161], [13.873, 9.966, 6.546], [4.544, 3.42, 13.883], [9.22, 10.925, 4.696], [3.413, 5.222, 10.147], [3.431, 0.886, 11.171], [12.604, 4.595, 1.467], [9.752, 12.066, 10.433], [1.626, 0.64, 5.448], [3.045, 4.824, 4.527], [10.441, 7.412, 5.774], [1.495, 5.461, 13.62], [0.255, 9.715, 0.285], [1.893, 7.473, 7.38], [12.915, 10.488, 4.41], [12.812, 7.232, 13.053], [9.511, 2.675, 14.153], [13.387, 10.637, 10.875], [14.047, 5.535, 9.921], [12.523, 2.16, 8.987], [10.253, 9.641, 13.238], [12.692, 6.017, 8.068], [0.126, 13.201, 13.236], [7.106, 7.378, 14.349], [10.689, 8.117, 2.286], [4.2, 13.165, 8.02], [7.275, 11.215, 12.58], [5.295, 11.987, 11.555], [9.564, 0.353, 3.089], [6.834, 10.578, 8.519], [2.233, 8.543, 3.726], [0.628, 13.728, 9.033], [5.839, 6.678, 12.491], [9.509, 0.985, 6.704], [13.879, 6.189, 4.542], [9.586, 6.811, 10.745], [9.426, 4.493, 3.19], [0.806, 12.973, 2.346], [3.619, 8.87, 13.513], [3.207, 13.696, 4.406], [6.795, 0.68, 13.093], [7.596, 3.703, 4.492], [8.992, 5.954, 14.304], [1.414, 1.847, 11.961], [12.524, 13.666, 5.993], [4.092, 9.289, 6.161], [1.311, 2.238, 1.344], [10.546, 2.038, 10.294], [11.167, 12.728, 8.658], [7.082, 13.564, 5.229], [3.621, 13.884, 14.209], [11.677, 11.631, 1.692], [13.056, 3.171, 12.62], [3.194, 1.647, 8.956], [5.097, 5.087, 8.502], [5.86, 1.636, 2.43], [6.961, 1.649, 9.527], [12.633, 0.862, 1.324], [7.478, 8.638, 7.412], [12.799, 14.205, 12.031], [1.231, 3.702, 7.101], [3.928, 5.748, 2.531], [1.223, 11.342, 5.985], [2.516, 10.577, 0.216]]}}, "structure_relaxed_by_dft": {"cubic_cell_side_angstrom": 14.435, "positions_angstrom": {"Ge": [[9.351, 6.802, 3.677], [13.632, 4.637, 6.314], [0.337, 13.406, 6.69], [4.9, 14.187, 6.0], [10.758, 13.878, 1.279], [7.636, 13.093, 13.977], [11.679, 2.749, 0.199], [5.227, 2.73, 8.322], [1.597, 5.494, 8.665], [2.178, 3.211, 13.733], [11.855, 1.357, 6.834], [7.455, 9.46, 5.133], [4.533, 10.736, 8.016], [13.546, 5.113, 13.823], [7.23, 14.236, 2.966], [1.662, 6.727, 5.14], [9.018, 2.413, 8.566], [5.105, 1.257, 0.188], [10.902, 9.296, 4.293], [10.991, 10.182, 11.089], [1.482, 0.011, 0.577], [13.095, 12.817, 10.01], [10.432, 7.25, 12.932], [4.421, 9.776, 11.421], [13.814, 11.811, 0.744]], "Se": [[2.868, 10.116, 9.667], [6.801, 12.342, 1.619], [7.507, 5.033, 6.481], [4.964, 2.159, 6.028], [7.109, 7.586, 3.701], [6.228, 8.319, 10.819], [9.937, 13.367, 13.567], [5.428, 10.671, 4.767], [9.36, 4.666, 7.861], [2.108, 7.083, 1.858], [10.963, 8.307, 9.622], [12.644, 2.829, 5.146], [13.792, 9.924, 6.562], [4.532, 3.426, 13.848], [9.229, 10.952, 4.626], [3.385, 5.195, 10.198], [3.442, 0.872, 11.179], [12.619, 4.591, 1.486], [9.728, 12.111, 10.483], [1.553, 0.595, 5.391], [3.02, 4.834, 4.492], [10.467, 7.429, 5.716], [1.484, 5.472, 13.553], [0.268, 9.684, 0.239], [1.89, 7.484, 7.407], [12.927, 10.508, 4.394], [12.823, 7.234, 13.084], [9.514, 2.626, 14.151], [13.353, 10.61, 10.856], [14.008, 5.574, 9.908], [12.518, 2.289, 8.934], [10.268, 9.619, 13.271], [12.715, 6.069, 8.024], [0.144, 13.175, 13.185], [7.068, 7.385, 14.351], [10.665, 8.136, 2.219], [4.176, 13.127, 8.019], [7.278, 11.204, 12.584], [5.29, 11.977, 11.569], [9.545, 0.331, 3.106], [6.883, 10.592, 8.524], [2.153, 8.564, 3.713], [0.642, 13.687, 9.054], [5.833, 6.678, 12.482], [9.51, 1.06, 6.687], [13.876, 6.176, 4.541], [9.614, 6.767, 10.762], [9.497, 4.473, 3.322], [0.859, 12.893, 2.264], [3.633, 8.853, 13.512], [3.198, 13.688, 4.398], [6.786, 0.677, 13.087], [7.572, 3.772, 4.486], [8.948, 5.945, 14.295], [1.413, 1.84, 11.93], [12.498, 13.607, 6.029], [4.115, 9.31, 6.153], [1.318, 2.227, 1.32], [10.609, 2.013, 10.296], [11.138, 12.757, 8.679], [7.074, 13.59, 5.244], [3.621, 13.881, 14.183], [11.672, 11.62, 1.685], [13.055, 3.143, 12.645], [3.227, 1.657, 8.977], [5.09, 5.113, 8.562], [5.827, 1.659, 2.423], [6.985, 1.686, 9.544], [12.636, 0.836, 1.346], [7.56, 8.668, 7.393], [12.76, 14.163, 12.059], [1.262, 3.728, 7.099], [3.948, 5.817, 2.538], [1.208, 11.247, 6.107], [2.498, 10.598, 0.188]]}}, "run_times": ["melt and quench on a learned NEP in LAMMPS, and an anneal on PET-MAD-S 1.6, 6 runs (100 atoms): 773 to 812 s each on 4 vCPUs (AMD EPYC).", "r²SCAN+rVV10 relaxation in VASP, 6 runs (100 atoms): 304 to 6,963 s each on 16 vCPUs (AMD EPYC).", "r²SCAN response to a field in VASP, 4 runs (100 atoms): 1,113 to 3,417 s each on 16 vCPUs (AMD EPYC, Intel Xeon).", "r²SCAN+rVV10 force constants in VASP, 4 runs (100 atoms): 446 to 723 s each on 16 vCPUs (AMD EPYC, Intel Xeon).", "r²SCAN+rVV10 elastic constants in VASP, 6 runs (100 atoms): 644 to 1,140 s each on 16 vCPUs (AMD EPYC, Intel Xeon).", "HSE06 levels in VASP, 4 runs (100 atoms): 170 to 232 s each on 16 vCPUs (AMD EPYC).", "r²SCAN optical spectrum in VASP, 4 runs (100 atoms): 441 to 641 s each on 16 vCPUs (AMD EPYC)."]}